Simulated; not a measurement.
{"formula": "La2NSe", "space_group": "R3m", "property": "band gap", "method": {"name": "HSE06, without phonons or spin–orbit coupling", "program": "dft", "known_error": "In our tests HSE06 left no gap in two magnets that are measured to have one of about 1 eV or more."}, "notes": ["The calculation keeps the crystal's symmetry, so it could miss a gap that needs orbitals or charges to order, or atoms to pair.", "The remaining notes are on the crystal's structure and ground state.", "r²SCAN can give a metal moments that are too large, or that the real one lacks, and can choose the wrong order."], "caution": "The crystal's structure or ground state is in some doubt; see the notes after the results.", "values": {"band_gap_eV": 0.0, "sizes_of_the_largest_moments_within_atomic_spheres_μB": {"La": 0.18}}, "structure": {"cell": {"a": 3.91, "c": 21.151}, "sites": [["La", "3a", 0, 0, 0], ["La", "3a", 0, 0, 0.2004], ["N", "3a", 0, 0, 0.5925], ["Se", "3a", 0, 0, 0.7661]], "relaxed_in": "r²SCAN", "starting_structure": "a calculated one from the Alexandria database"}, "ground_state": {"method": "r²SCAN", "program": "dft", "energy_above_hull_meV_per_atom": 65, "band_gap_eV": 0.0, "magnetic_order": "ferromagnetic", "kind_of_order_is_decided_in_this_method": false}, "notes_on_the_results": {"notes": ["The valence and conduction bands overlap, by at least 0.67 eV.", "It isn't counted as a half-metal in HSE06: the minority spin has a gap of 2.18 eV, but the Fermi level lies at or beyond its upper edge.", "The remaining notes are on the crystal's structure and ground state.", "Another structure of this formula, one from Alexandria in space group R-3m, lies 48 meV per atom below the crystal.", "The magnetic order is undecided, since the lowest states are too close to rank with confidence."]}, "run_times": {"this_property": ["HSE06 single point with band energies (4 atoms, 196 k-points, bands at 5 k-points, spin-polarised): 42 s on 16 vCPUs (AMD EPYC)."]}}